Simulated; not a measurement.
{"formula": "Ti2MoFe5B2", "space_group": "P4/mbm", "property": "Bader charges", "method": {"name": "r²SCAN, with Bader's analysis of the density", "program": "our DFT code", "known_error": "In our tests on over 100 crystals, our DFT code's and VASP's mean charges of an element differed by 0.01 e in the median, and by about 0.3 e at most, in perchlorates, where our DFT code's match a calculation with all the electrons."}, "notes": ["Sites are numbered by element in the order of the structure's list, and are given only where an element's atoms differ by 0.05 e or more.", "A Bader charge is not an oxidation state: in a salt it's usually smaller, and in an alloy it also counts how the atoms share the space.", "Our own script averages the atoms' charges, and gives any maximum of the density on a bond between two like atoms of a non-metal or metalloid to those atoms.", "Electrons between the atoms, as in an electride, count as an atom's unless the density has a maximum there.", "The remaining notes are on the crystal's structure and ground state.", "r²SCAN puts the magnetic metals Cr, Fe and Co too low in energy beside many of their compounds, so one that has been made can seem unstable, most of all where that element is among its competing phases."], "values": {"mean_charges_e": {"Ti": 1.49, "Mo": 0.31, "Fe": -0.38, "B": -0.7}, "charges_of_unlike_sites_e": {"Fe1": -0.27, "Fe2": -0.41}, "mean_basin_volumes_Å3": {"Ti": 9.1, "Mo": 13.8, "Fe": 11.7, "B": 8.2}}, "structure": {"cell": {"a": 8.631, "c": 2.869}, "sites": [["Ti", "4g", 0.174, 0.674, 0], ["Mo", "2a", 0, 0, 0], ["Fe", "2c", 0, 0.5, 0.5], ["Fe", "8j", 0.0706, 0.2179, 0.5], ["B", "4g", 0.3797, 0.8797, 0]], "relaxed_in": "r²SCAN", "starting_structure": "a calculated one from the Alexandria database"}, "ground_state": {"method": "r²SCAN", "program": "our DFT code", "energy_above_hull_meV_per_atom": 192, "magnetic_order": "none"}, "run_times": {"this_property": ["Our DFT code, r²SCAN single point with Bader charges (20 atoms, 384 k-points): 2.1 min on 4 vCPUs (Intel Xeon)."]}}